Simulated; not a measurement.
{"molecule": "HtBu-amd", "what": "The cross section and rate for the ionisation of N,N'-di-tert-butylacetamidine by electrons, with its polarisability, in the gas", "formula": "C10H22N2", "smiles": "CC(=NC(C)(C)C)NC(C)(C)C", "about": "Each species is calculated as one molecule in vacuum, in its lowest form found. Molecules are chosen to fill series, and some have never been made.", "method": {"structure": "The lowest form found of the neutral, a singlet, from starts that the learned potential OrbMol-v2 proposed. It was relaxed in ωB97X-D3(BJ), in PySCF.", "cross_section": "The binary-encounter-Bethe (BEB) model of Kim and Rudd (Phys. Rev. A 50, 3954), a formula with no fitted constant, on the binding and kinetic energies of Hartree–Fock orbitals from PySCF 2.15.1. Those are in def2-TZVP. The level with the largest share (99%) of the orbital that ωB97X-D3(BJ)'s ion lacks is moved to ωB97M-V's vertical ionisation energy, as is any that lies above that, and the others keep Hartree–Fock's energies, which are often too deep. The rates depend strongly on those levels, so they're rougher than the peak. It's the total over all the ions that a collision gives, but leaves out excitation followed by autoionisation. Orbitals of like energies are listed together.", "on_G₀W₀'s_levels": "The same sum, on ωB97X-D3(BJ)'s orbitals in that basis, with their binding energies from PySCF's G₀W₀ (density-fitted, by analytic continuation), and with no level moved. Each estimates a band of the photoelectron spectrum, without spin–orbit coupling, though beyond about 20 eV a real band often breaks up into satellites. Levels that DFT puts deeper than 40 eV only keep DFT's energies, and are marked so. A level's make-up is Löwdin's, in the free atoms' orbitals.", "dipole_and_polarisability": "ωB97M-V without its VV10 term, in PySCF, with all electrons in x2c-TZVPPall and diffuse functions. The polarisability is the electronic part alone, from the dipole in small static fields."}, "checks_against_measurements": ["On 13 measured peak cross sections of main-group molecules (etchants, CO2 and halides of Si, Ga, Ge and Sn), BEB on Hartree–Fock's levels is off by a mean of 1.54 Å² (20.6%), and it misses the limits that were set beforehand (20% in values, 50% in their differences, and 85% of those with the right sign). Its mean signed error is -9.8%, and its largest is 3.71 Å². Its differences between related molecules are 38% off, and 10 of the 11 that are clearly not zero have the right sign. On those 13, BEB on G₀W₀'s levels is off by 22.7%, and misses the limits too. On 7 more (alcohols, oxides of nitrogen and C2H2), which are too few to judge, the two are off by 12.5% and 20.6%, or 16.1% and 19.5% with a rough value for SiMe4.", "The rates, and the cross sections away from the peak, aren't checked.", "On 240 measured photoelectron bands up to 20 eV, of 50 small closed-shell molecules with no metal (matched in order), G₀W₀ is off by a mean of 0.24 eV (1.6%) and at most 1.0 eV, which passes the limit of 3% that was set beforehand. On 58 measured first bands of closed shells, many with heavy atoms, G₀W₀ is off by a mean of 0.15 eV (1.3%) and at most 0.5 eV, which passes the limit of 3% that was set beforehand. Radicals' aren't checked.", "On 16 measured polarisabilities (of hydrides, halides, three metallocenes and OsO4), ωB97M-V is off by a mean of 0.31 Å³ (3.6%), which passes the limit of 6% that was set beforehand, as do its trends. Its mean signed error is -2.2%, and its largest is 0.93 Å³. Its differences between related molecules are 11% off, and 23 of the 23 that are clearly not zero have the right sign."], "vertical_ionisation_energy_eV": {"ωB97M-V": 7.86, "PBE0-D3(BJ)": 7.67, "r²SCAN-D4": 7.57, "B2GP-PLYP-D3(BJ)": 7.91}, "Hartree–Fock_orbitals_[binding_eV,kinetic_eV,electrons]": [[8.9, 45.3, 2, "moved to the ionisation energy"], [9.8, 48.2, 2], [11.8, 37.7, 2], [12.2, 36.3, 2], [12.7, 34.1, 4], [13.2, 32.5, 2], [13.7, 29.0, 2], [13.7, 32.9, 6], [14.5, 28.3, 8], [15.1, 28.6, 2], [15.6, 28.1, 2], [16.1, 26.7, 6], [16.6, 28.4, 4], [17.3, 32.5, 2], [17.9, 33.7, 2], [19.0, 38.8, 2], [20.9, 37.9, 2], [22.1, 41.4, 2], [25.1, 34.8, 8], [26.6, 37.3, 2], [28.0, 42.0, 2], [29.2, 37.4, 2], [31.9, 47.0, 2], [34.4, 47.9, 2], [305.5, 435.9, 20], [422.5, 601.8, 4]], "BEB_cross_section_Å²": {"8 eV": 0.0254, "10 eV": 0.423, "12 eV": 1.01, "15 eV": 3.12, "20 eV": 9.44, "30 eV": 19.2, "50 eV": 27.8, "70 eV": 29.8, "100 eV": 29.2, "200 eV": 23.3, "500 eV": 13.7, "1000 eV": 8.31}, "its_peak": {"eV": 76, "Å²": 29.9}, "BEB_rate_coefficient_for_Maxwellian_electrons_m³_per_s": {"kT = 2 eV": {"value": 7e-16, "with_the_methods'_highest_and_lowest_ionisation_energies": [6.8e-16, 7.9e-16]}, "kT = 3 eV": {"value": 5.2e-15, "with_the_methods'_highest_and_lowest_ionisation_energies": [5.1e-15, 5.5e-15]}, "kT = 5 eV": {"value": 3.5e-14, "with_the_methods'_highest_and_lowest_ionisation_energies": [3.4e-14, 3.5e-14]}, "kT = 10 eV": {"value": 1.9e-13, "with_the_methods'_highest_and_lowest_ionisation_energies": [1.9e-13, 1.9e-13]}}, "on_G₀W₀'s_levels": {"G₀W₀_levels_[binding_eV,kinetic_eV,electrons,make-up]": [[8.1, 47.6, 2, "81% N 2p"], [8.5, 49.8, 2, "63% N 2p, 21% C 2p"], [10.9, 38.3, 2, "64% C 2p, 20% N 2p"], [11.4, 37.1, 2, "71% C 2p, 22% H 1s"], [11.8, 34.6, 4, "68% C 2p, 25% H 1s"], [12.3, 33.1, 2, "53% C 2p, 30% H 1s"], [12.7, 35.0, 4, "52% C 2p, 32% H 1s"], [12.8, 30.7, 4, "55% C 2p, 39% H 1s"], [13.6, 28.8, 8, "59% C 2p, 34% H 1s"], [14.1, 29.4, 2, "62% C 2p, 32% H 1s"], [14.5, 29.0, 2, "67% C 2p, 26% H 1s"], [15.0, 27.4, 6, "65% C 2p, 27% H 1s"], [15.3, 29.0, 4, "58% C 2p, 24% H 1s"], [15.8, 32.6, 2, "59% C 2p"], [16.3, 33.6, 2, "55% C 2p"], [17.2, 39.6, 2, "32% C 2p, 26% N 2p"], [18.8, 38.6, 2, "28% N 2p, 26% C 2p"], [19.6, 42.1, 2, "30% N 2p, 24% C 2s"], [22.1, 35.6, 8, "47% C 2s, 32% H 1s"], [23.2, 38.1, 2, "44% C 2s, 28% H 1s"], [24.1, 43.4, 2, "38% C 2s, 21% C 2p"], [25.2, 38.3, 2, "59% C 2s"], [27.0, 47.1, 2, "33% N 2s, 32% C 2s"], [29.0, 48.4, 2, "42% N 2s, 32% C 2s"], [279.6, 435.5, 20, "99% C 1s", "DFT's"], [391.4, 601.3, 4, "100% N 1s", "DFT's"]], "BEB_cross_section_Å²": {"10 eV": 0.544, "12 eV": 1.36, "15 eV": 4.56, "20 eV": 12.2, "30 eV": 23.2, "50 eV": 32.2, "70 eV": 34.0, "100 eV": 33.0, "200 eV": 26.0, "500 eV": 15.2, "1000 eV": 9.17}, "its_peak": {"eV": 73, "Å²": 34.0}, "BEB_rate_coefficient_for_Maxwellian_electrons_m³_per_s": {"kT = 2 eV": 9.2e-16, "kT = 3 eV": 6.9e-15, "kT = 5 eV": 4.4e-14, "kT = 10 eV": 2.3e-13}, "agreement": "Its first level, at 8.11 eV, is 3% above ωB97M-V's vertical ionisation energy. Its peak is 14% above that on Hartree–Fock's levels, and its rate at kT = 3 eV is 33% above theirs."}, "in_ωB97M-V": {"dipole_moment_D": 2.18, "mean_polarisability_Å³": 21.3}, "atoms_in_ωB97X-D3(BJ)_Å": "C 0.000 0.000 0.000; C -0.502 -1.108 0.915; N 0.174 -1.964 1.574; C 1.637 -2.053 1.623; C 1.926 -3.376 2.354; C 2.299 -2.128 0.235; C 2.228 -0.905 2.458; N -1.879 -1.135 0.968; C -2.724 -2.139 1.633; C -4.171 -1.736 1.329; C -2.452 -3.541 1.068; C -2.494 -2.113 3.150; H 0.952 0.417 0.344; H -0.730 0.821 -0.053; H 0.146 -0.393 -1.018; H 1.513 -4.222 1.783; H 1.445 -3.372 3.344; H 3.009 -3.535 2.486; H 2.292 -1.168 -0.298; H 1.783 -2.875 -0.389; H 3.352 -2.438 0.335; H 2.081 0.077 1.983; H 3.312 -1.048 2.601; H 1.749 -0.877 3.449; H -2.358 -0.476 0.382; H -4.365 -1.745 0.243; H -4.871 -2.441 1.803; H -4.389 -0.727 1.718; H -1.410 -3.830 1.253; H -2.638 -3.560 -0.018; H -3.118 -4.278 1.546; H -1.453 -2.374 3.381; H -3.164 -2.834 3.646; H -2.704 -1.109 3.552", "run_times": ["ωB97X-D3(BJ) relaxations of a neutral species, with its vibrations, and its single points in four functionals and with spin–orbit coupling, and its ions at that structure, its Hartree–Fock orbitals and its dipole in small fields, in PySCF (34 atoms): 1,824 s on 16 vCPUs (AMD EPYC).", "ωB97X-D3(BJ) single points of a neutral and its cation, with the neutral's Hartree–Fock orbitals and G0W0 levels, in PySCF (34 atoms): 409 s on 16 vCPUs (AMD EPYC)."]}